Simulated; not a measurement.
{"formula": "LaCo6As4", "space_group": "P-6m2", "property": "Bader charges", "method": {"name": "r²SCAN, with Bader's analysis of the density", "program": "our DFT code", "known_error": "In our tests on over 100 crystals, our DFT code's and VASP's mean charges of an element differed by 0.01 e in the median, and by about 0.3 e at most, in perchlorates, where our DFT code's match a calculation with all the electrons."}, "notes": ["Sites are numbered by element in the order of the structure's list, and are given only where an element's atoms differ by 0.05 e or more.", "A Bader charge is not an oxidation state: in a salt it's usually smaller, and in an alloy it also counts how the atoms share the space.", "Our own script averages the atoms' charges, and gives any maximum of the density on a bond between two like atoms of a non-metal or metalloid to those atoms.", "Electrons between the atoms, as in an electride, count as an atom's unless the density has a maximum there.", "The remaining notes are on the crystal's structure and ground state.", "r²SCAN puts the magnetic metals Cr, Fe and Co too low in energy beside many of their compounds, so one that has been made can seem unstable, most of all where that element is among its competing phases.", "r²SCAN can give a metal moments that are too large, or that the real one lacks, and can choose the wrong order."], "caution": "The crystal's structure or ground state is in some doubt; see the notes after the results.", "structure": {"cell": {"a": 6.824, "c": 3.838}, "sites": [["La", "1a", 0, 0, 0], ["Co", "3j", 0.5375, 0.4625, 0], ["Co", "3k", 0.2086, 0.7914, 0.5], ["As", "1c", "1/3", "2/3", 0], ["As", "3k", 0.8097, 0.1903, 0.5]], "relaxed_in": "r²SCAN", "starting_structure": "a calculated one from the Alexandria database"}, "values": {"mean_charges_e": {"La": 1.47, "Co": 0.16, "As": -0.6}, "charges_of_unlike_sites_e": {"Co1": 0.23, "Co2": 0.09, "As1": -0.55, "As2": -0.62}, "mean_basin_volumes_Å3": {"La": 18.7, "Co": 11.6, "As": 16.7}}, "ground_state": {"method": "r²SCAN", "program": "our DFT code", "energy_above_hull_meV_per_atom": 129, "magnetic_order": "antiferromagnetic"}, "notes_on_the_results": {"notes": ["The remaining notes are on the crystal's structure and ground state.", "In its magnetic order, a distortion shifts atoms by up to 0.02 Å, which is averaged out in the structure that is given."]}, "run_times": {"this_property": ["Our DFT code, r²SCAN single point with Bader charges (22 atoms, 416 k-points, spin-polarised): 3.0 min on 16 vCPUs (AMD EPYC)."]}}